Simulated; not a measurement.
{"formula": "Mg4Au2Sn", "space_group": "R-3m", "property": "Mössbauer parameters", "of": {"nucleus": "119Sn"}, "method": {"name": "r²SCAN", "program": "dft", "known_error": "In our tests its isomer shifts missed 27 measured ones by 0.12 mm/s on average, and its splittings were typically a quarter off, and too large for tin(II)."}, "notes": ["The parameters are for atoms at rest. Velocities are for the γ ray of 23.87 keV. The splitting has the sign of eQVzz, for the excited level's tabulated quadrupole moment Q of −132 mb (Stone, IAEA, INDC(NDS)-0833, 2021).", "The isomer shift is against CaSnO₃ or SnO₂, from the density at the nucleus by a straight line that is fitted to the measured shifts of 27 sites. How well it ranks similar crystals hasn't been tested.", "Spin–orbit coupling is left out, which can move the gradients at and beside Au and Sn. In our tests it moved some heavy elements' by next to nothing, and Bi's in Bi₂Se₃ by over half."], "structure": {"cell": {"a": 4.632, "c": 23.598}, "sites": [["Mg", "6c", 0, 0, 0.1308], ["Mg", "6c", 0, 0, 0.3889], ["Au", "6c", 0, 0, 0.2446], ["Sn", "3a", 0, 0, 0]], "relaxed_in": "r²SCAN", "starting_structure": "a calculated one from the Alexandria database"}, "values": {"sites": {"Sn": {"isomer_shift_mm_per_s": 2.31, "quadrupole_splitting_mm_per_s": -0.75, "Vzz_1e21_V_per_m2": 8.99, "asymmetry": 0, "Vzz_axis": "along c (towards a neighbouring Mg)"}}}, "ground_state": {"method": "r²SCAN", "program": "dft", "energy_above_hull_meV_per_atom": 80, "magnetic_order": "none"}, "notes_on_the_results": {"notes": ["By Löwdin's projections, Sn's valence shell holds 1.81 s and 4.00 p electrons, of which the p orbital along the axis of Vzz holds 1.26 electrons, and the two across it 1.37 each on average. These counts move charge from anions to cations, so they compare only between sites with like neighbours, and to about 0.03 electron. In our tests an imbalance of under 0.2 electron followed the gradient poorly. In a few test crystals an s electron was worth about +3.6 mm/s of shift, and a p electron −0.4."]}, "run_times": {"this_property": ["r²SCAN single point with electric field gradients (7 atoms, 2,916 k-points): 10 s on 16 vCPUs (AMD EPYC).", "r²SCAN single point with electric field gradients (7 atoms, 1,372 k-points): 16 s on 4 vCPUs (AMD EPYC).", "r²SCAN single point (7 atoms, 784 k-points): 16 s on 4 vCPUs (AMD EPYC).", "Together these used 4.8 vCPU-minutes."]}}